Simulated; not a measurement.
{"formula": "Na2Co(PO4)F", "space_group": "P6_3/m", "property": "refractive index and optical absorption", "method": {"name": "r²SCAN+U by independent particles, moved to HSE06's gap, without excitons, local fields, phonons or spin–orbit coupling", "program": "dft", "known_error": "We have no test on magnets, and in our tests on 54 other crystals with direct gaps over 1.2 eV, it missed the refractive index measured below the gap by 3% on average."}, "notes": ["In a magnet one shift for all transitions is crude, and those within an ion's own shell, which colour many such crystals, are missing.", "The onsets share the error of HSE06's gap. In our tests on 44 magnetic insulators of 3d metals, HSE06 missed the measured gap, mostly an edge of absorption, by 0.7 eV on average, and was usually too wide.", "Coordinates of k are in the reciprocal axes of the conventional cell.", "The remaining notes are on the crystal's structure and ground state.", "The measured crystal that matches it was made under high pressure, and may be only metastable at normal pressure.", "In our tests on oxides, the gap in r²SCAN with a U missed measured ones by 0.5 eV on average, and was about as often too wide as too narrow.", "r²SCAN+U can choose the wrong magnetic order, or give one to a crystal that really has none."], "caution": "Some of these results are doubtful; see the notes after them.", "values": {"refractive_index_at_long_wavelengths": 1.58, "electronic_permittivity": 2.51, "refractive_index_at_589_nm": 1.6, "birefringence_at_long_wavelengths": 0.004, "birefringence_at_589_nm": 0.005, "abbe_number": 62, "onset_of_direct_absorption_at_1_per_μm_eV": 5.5, "onset_above_band_gap_eV": 0.55, "onset_of_direct_absorption_at_10_per_μm_eV": 6.02, "direct_absorption_at_589_nm_per_μm": 0, "efficiency_of_an_ideal_solar_cell_0.5_μm_thick_by_direct_absorption_percent": 0.0}, "structure": {"cell": {"a": 10.488, "c": 6.55}, "sites": [["Na", "2b", 0, 0, 0], ["Na", "4f", "1/3", "2/3", 0.0359], ["Na", "6h", 0.1419, 0.3157, 0.25], ["Co", "6g", 0.5, 0, 0], ["P", "6h", 0.37, 0.1908, 0.25], ["O", "6h", 0.2014, 0.1042, 0.25], ["O", "6h", 0.4344, 0.0853, 0.25], ["O", "12i", 0.142, 0.4283, 0.556], ["F", "6h", 0.1385, 0.6226, 0.25]], "relaxed_in": "r²SCAN+U (U = 2.3 eV on Co)", "starting_structure": "a measured one from the Crystallography Open Database"}, "ground_state": {"method": "r²SCAN+U", "program": "dft", "energy_above_hull_meV_per_atom": 0, "magnetic_order": "antiferromagnetic"}, "notes_on_the_results": {"notes": ["Every transition is moved up by 1.23 eV, which makes the least direct gap 4.95 eV, as in HSE06. That is also its band gap, to within 0.02 eV.", "The transition across r²SCAN+U's least direct gap, at a point near k = (0.36, 0.28, 0), is forbidden or nearly so: its Kane energy 2|p|²/m is under 0.01 eV. No transition at that point up to 3.0 eV higher has a mean Kane energy of 1 eV.", "Direct absorption that is under 1 per μm, but can still matter in a thick piece, begins at the least direct gap of 4.95 eV.", "Some polarisation reaches 1 per μm at 5.10 eV, but from 5.18 to 5.47 eV none does, and only at 5.52 eV do they all. By axis, it is first reached at 5.10 eV across c and 5.47 eV along c. In between, the strongest absorption falls back to 0.28 per μm, at 5.39 eV.", "Up to 12 eV, the mean ε₂, smoothed by 0.1 eV, has peaks of 0.74 at 6.1 eV, 0.56 at 7.4 eV and 2.0 at 10.9 eV.", "A weaker band lies below the main absorption, and the onset at 1 per μm may be either's."]}, "run_times": {"this_property": ["HSE06 single point with band energies (54 atoms, 12 k-points, bands at 4 k-points, spin-polarised): 1.9 min on 32 vCPUs (AMD EPYC).", "r²SCAN+U single point with independent-particle optics (54 atoms, 96 k-points, 386 bands, k·p interpolation between the k-points, spin-polarised): 4.0 min on 16 vCPUs (AMD EPYC).", "r²SCAN+U single point with independent-particle optics (54 atoms, 96 k-points, 1 k-point for the optics, 116 empty bands, spin-polarised): 3.0 min on 16 vCPUs (AMD EPYC).", "Together these used 2.9 vCPU-hours."]}}